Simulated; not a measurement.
{"formula": "Ni21InB20", "space_group": "Pm-3m", "property": "Bader charges", "method": {"name": "r²SCAN, with Bader's analysis of the density", "program": "our DFT code", "known_error": "In our tests on over 100 crystals, our DFT code's and VASP's mean charges of an element differed by 0.01 e in the median, and by about 0.3 e at most, in perchlorates, where our DFT code's match a calculation with all the electrons."}, "notes": ["Sites are numbered by element in the order of the structure's list, and are given only where an element's atoms differ by 0.05 e or more.", "A Bader charge is not an oxidation state: in a salt it's usually smaller, and in an alloy it also counts how the atoms share the space.", "Our own script averages the atoms' charges, and gives any maximum of the density on a bond between two like atoms of a non-metal or metalloid to those atoms.", "Electrons between the atoms, as in an electride, count as an atom's unless the density has a maximum there."], "values": {"mean_charges_e": {"Ni": 0.22, "In": 0.61, "B": -0.26}, "charges_of_unlike_sites_e": {"Ni1": -0.05, "Ni2": 0.3, "Ni3": 0.25, "B1": -0.35, "B2": -0.2}, "mean_basin_volumes_Å3": {"Ni": 10.0, "In": 18.5, "B": 6.6}}, "structure": {"cell": {"a": 7.114}, "sites": [["Ni", "3c", 0, 0.5, 0.5], ["Ni", "6e", 0.2677, 0, 0], ["Ni", "12j", 0.5, 0.2102, 0.2102], ["In", "1b", 0.5, 0.5, 0.5], ["B", "8g", 0.2072, 0.2072, 0.2072], ["B", "12i", 0, 0.3017, 0.3017]], "relaxed_in": "r²SCAN", "starting_structure": "a measured one from the Crystallography Open Database"}, "ground_state": {"method": "r²SCAN", "program": "our DFT code", "energy_above_hull_meV_per_atom": 5, "magnetic_order": "none"}, "run_times": {"this_property": ["Our DFT code, r²SCAN single point with Bader charges (42 atoms, 256 k-points): 44 s on 16 vCPUs (AMD EPYC)."]}}